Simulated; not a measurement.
{"formula": "HfNbSi", "space_group": "P4/nmm", "property": "Bader charges", "method": {"name": "r²SCAN, with Bader's analysis of the density", "program": "our DFT code", "known_error": "In our tests on over 100 crystals, our DFT code's and VASP's mean charges of an element differed by 0.01 e in the median, and by about 0.3 e at most, in perchlorates, where our DFT code's match a calculation with all the electrons."}, "notes": ["A Bader charge is not an oxidation state: in a salt it's usually smaller, and in an alloy it also counts how the atoms share the space.", "Our own script averages the atoms' charges, and gives any maximum of the density on a bond between two like atoms of a non-metal or metalloid to those atoms.", "Electrons between the atoms, as in an electride, count as an atom's unless the density has a maximum there.", "The values leave out spin–orbit coupling."], "caution": "The crystal's structure or ground state is in some doubt; see the notes after the results.", "structure": {"origin_choice": 2, "cell": {"a": 3.794, "c": 7.388}, "sites": [["Hf", "2c", 0.25, 0.25, 0.3639], ["Nb", "2a", 0.75, 0.25, 0], ["Si", "2c", 0.25, 0.25, 0.7366]], "relaxed_in": "r²SCAN", "starting_structure": "a calculated one, made by putting other elements into a structure from the Materials Project or the Crystallography Open Database and relaxing it with the learned potential PET-OMat"}, "values": {"mean_charges_e": {"Hf": 1.36, "Nb": 0.44, "Si": -1.8}, "mean_basin_volumes_Å3": {"Hf": 15.6, "Nb": 15.7, "Si": 21.8}}, "ground_state": {"method": "r²SCAN", "program": "our DFT code", "energy_above_hull_meV_per_atom": 31, "magnetic_order": "none"}, "notes_on_the_results": {"notes": ["The remaining notes are on the crystal's structure and ground state.", "The crystal lies 31 meV per atom above another structure of this formula, one from OQMD in space group Pnma."]}, "run_times": {"this_property": ["Our DFT code, r²SCAN single point with Bader charges (6 atoms, 810 k-points): 17 s on 4 vCPUs (Intel Xeon)."]}}